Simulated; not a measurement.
{"formula": "La8As3TeSe4", "space_group": "R-3m", "property": "plasma frequency and Fermi velocity", "method": {"name": "r²SCAN+rVV10", "program": "The DFT code and BoltzTraP2 26.3.1", "known_error": "In our tests on 28 metals, its plasma frequencies missed the measured ones by 13% in the median and were mostly too high, most of all in the magnets Fe and FeSn, at 1.7 and 2.6 times the measured."}, "notes": ["The sums over the Fermi surface are at 300 K, without spin–orbit coupling. The plasma frequency is Drude's, unscreened. All electrons are taken to have one mean free path λ, which isn't calculated. Correlations that make electrons heavier are left out."], "caution": "Some of these results are doubtful; see the notes after them.", "values": {"plasma_frequency_eV": 3.44, "rms_fermi_velocity_1e5_m_per_s": 5.55, "resistivity_times_mean_free_path_1e-16_ohm_m2": 24.4, "lowest_plasma_frequency_eV": 3.32, "highest_plasma_frequency_eV": 3.67, "resistivity_times_mean_free_path_along_best_axis_1e-16_ohm_m2": 21.9, "resistivity_times_mean_free_path_along_worst_axis_1e-16_ohm_m2": 25.8}, "structure": {"cell": {"a": 8.749, "c": 21.243}, "sites": [["La", "6c", 0, 0, 0.247], ["La", "18h", 0.1594, 0.8406, 0.0833], ["As", "9d", 0.5, 0, 0.5], ["Te", "3b", 0, 0, 0.5], ["Se", "3a", 0, 0, 0], ["Se", "9e", 0.5, 0, 0]], "relaxed_in": "r²SCAN+rVV10", "starting_structure": "a calculated one from the Alexandria database"}, "ground_state": {"method": "r²SCAN+rVV10", "program": "dft", "energy_above_hull_meV_per_atom": 16, "magnetic_order": "none"}, "notes_on_the_results": {"notes": ["The plasma frequency is 3.32 eV in the ab plane and 3.67 along c, with a root mean square of 3.44. On their own k-mesh, these sums have 0.43 states per eV and atom at the Fermi level.", "The resistivity times λ is 25.8 × 10⁻¹⁶ Ω m² in the ab plane and 21.9 along c, with a harmonic mean of 24.4.", "A check of the slopes at some points suggests that the interpolation makes the plasma frequency about 4% too low."]}, "run_times": {"this_property": ["r²SCAN+rVV10 single point with band energies, 32 runs (16 atoms, 98 k-points): from 10 s (bands at 28 k-points) to 3.6 min (bands at 1,288 k-points) on 16 vCPUs, summing to 66 min.", "BoltzTraP2, band interpolation and Boltzmann transport, 6 runs (16 atoms, 6 bands): from 4 s (28 irreducible k-points) to 63 s (2,496 irreducible k-points) on 4 vCPUs (AMD EPYC), summing to 92 s.", "BoltzTraP2, band interpolation and Boltzmann transport, 2 runs (16 atoms, 6 bands): 3.8 min (7,106 irreducible k-points) and 19 min (15,457 irreducible k-points) on 32 vCPUs.", "Together these used 30 vCPU-hours."]}}